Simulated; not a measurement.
{"formula": "TlBiTe2", "space_group": "R-3m", "property": "point defect", "of": {"defect": "interstitial Te"}, "method": {"name": "DD-RSH-CAM supercell at one k-point, with the atoms held where r²SCAN+rVV10 left them after a search in PBEsol, and corrected for its size", "program": "VASP 6.6.1, with our DFT code for the band gap and the permittivities, and pydefect 0.10.1 for the correction"}, "notes": ["Charges from +4 to −2 were calculated, in a supercell of 48 atoms whose images lie 12.2 Å apart. There, at one mean-value k-point, away from Γ, VASP relaxed 24 defect structures with PBEsol, and then, with r²SCAN+rVV10, the best at each charge that the defect held. A relaxation stops, often at its first step in the second functional, once it is predicted to gain under 4 meV more in the first or 8 meV in the second, and that gain is counted. One that runs out of steps may have up to 50 meV left. The size correction (after Kumagai and Oba) uses a static permittivity of 65 to 114 by axis.", "Only its likeliest places were calculated, so a lower one may have been missed. Only the nearest neighbours are listed, so longer bonds may be left out.", "The remaining notes are on the crystal's structure and ground state.", "Without spin–orbit coupling, the gap in r²SCAN+rVV10 of a compound of Pb, Bi or Po can be far wider than the real one, as it is in PbTe and Bi₂Te₃.", "With spin–orbit coupling a gap in r²SCAN+rVV10 is usually too narrow, so it needn't be nearer the real one than the gap without."], "structure": {"cell": {"a": 4.522, "c": 23.504}, "sites": [["Tl", "3a", 0, 0, 0], ["Bi", "3b", 0, 0, 0.5], ["Te", "6c", 0, 0, 0.242]], "relaxed_in": "r²SCAN+rVV10", "starting_structure": "a calculated one from the Materials Project"}, "values": {"host_band_gap_eV": 0.49, "stable_charges": [0], "transition_levels": []}, "ground_state": {"method": "r²SCAN+rVV10", "program": "our DFT code", "energy_above_hull_meV_per_atom": 0, "magnetic_order": "none"}, "notes_on_the_results": {"notes": ["VASP then ran DD-RSH-CAM on five of the defect's structures and on the perfect cell, with the atoms held. Those are the states that were stable in r²SCAN or might become so, and the hybrid hasn't tested any other charge. The valence-band top is the perfect cell's highest level, moved by r²SCAN's step from its k-point to the true top, and the gap of 0.5 eV is DD-RSH-CAM's by our DFT code. Spin–orbit coupling is left out, and may narrow that gap by up to about 1 eV. DD-RSH-CAM's share of exact exchange falls from 100% at short range to 4% at long range, which is the inverse of the crystal's electronic permittivity, and is half way between at 0.4 Å.", "The defect is neutral at every Fermi level, with no level found in the gap. No positive state was found to be stable in the gap (though the crossing (+2/0) lies only 0.06 eV inside the valence band). No negative state was found to be stable in the gap (though the crossing (0/−1) lies only 0.48 eV inside the conduction band).", "Counting from the valence-band top, the study from r²SCAN+rVV10's energies, in HSE06's gap of 0.7 eV, has no level in the gap.", "At a charge of 0, it has 2 Te at 2.87 to 2.94 Å and 2 Tl at 3.06 Å, and 2 Tl atoms have moved 0.8 Å away from it."], "on_the_method": {"known_error": "This sort of defect wasn't checked systematically, but donors' levels deeper than 0.1 eV were 0.4 eV from measured ones on average, and anion vacancies' 0.2 eV."}}, "run_times": {"this_property": ["Our DFT code, r²SCAN DFPT permittivity and Born charges with their ground state (4 atoms, 256 k-points, further k-points of its own for the field's response): 40 s on 16 vCPUs (Intel Xeon).", "Our DFT code, RPA@r²SCAN dielectric matrix at one q-point with its ground state (4 atoms, 4 k-points, 1,246 empty bands, 150 eV screening cutoff): 7 s on 16 vCPUs (AMD EPYC).", "Our DFT code, DD-RSH-CAM single point (4 atoms, 108 k-points): 13 s on 16 vCPUs (AMD EPYC).", "Our DFT code, DD-RSH-CAM's screened stand-in single point with band energies (4 atoms, 108 k-points, bands at 2 k-points): 20 s on 16 vCPUs (AMD EPYC).", "Our DFT code, r²SCAN single point, 2 runs (4 atoms): 7 s (64 k-points) and 10 s (256 k-points) on 4 vCPUs (AMD EPYC).", "Our DFT code, r²SCAN single point with band energies, 3 runs (4 atoms, 196 k-points): from 5 s (bands at 11 k-points) to 15 s (bands at 98 k-points) on 4 vCPUs (AMD EPYC), summing to 27 s.", "Our DFT code, HSE06 single point with band energies (4 atoms, 108 k-points, bands at 2 k-points): 33 s on 16 vCPUs (AMD EPYC).", "Our DFT code, r²SCAN single point with band energies (4 atoms, 196 k-points, bands at 4 k-points): 8 s on 4 vCPUs (Intel Xeon 6975P-C).", "Our DFT code, r²SCAN DFPT Γ-point phonons, permittivity and Born charges with their ground state (4 atoms, 256 k-points, further k-points of its own for the field's response): 3.3 min on 4 vCPUs (Intel Xeon Platinum 8175M).", "pydefect, finite-size charge corrections, 30 runs: 2 to 4 s each on 4 vCPUs, summing to 77 s.", "Its runs, timed or not, include those on the perfect crystal, and the semilocal search for the defect's structures."]}}